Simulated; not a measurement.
{"formula": "CaLaAgGa", "space_group": "F-43m", "property": "plasma frequency and Fermi velocity", "method": {"name": "r²SCAN", "program": "The DFT code and BoltzTraP2 26.3.1", "known_error": "In our tests on 28 metals, its plasma frequencies missed the measured ones by 13% in the median and were mostly too high, most of all in the magnets Fe and FeSn, at 1.7 and 2.6 times the measured."}, "notes": ["BoltzTraP2 interpolated the bands from 172 irreducible k-points. The sums over the Fermi surface are at 300 K, without spin–orbit coupling. The plasma frequency is Drude's, unscreened. All electrons are taken to have one mean free path λ, which isn't calculated. Correlations that make electrons heavier are left out."], "values": {"plasma_frequency_eV": 4.21, "rms_fermi_velocity_1e5_m_per_s": 4.95, "resistivity_times_mean_free_path_1e-16_ohm_m2": 15.1}, "structure": {"cell": {"a": 7.475}, "sites": [["Ca", "4a", 0, 0, 0], ["La", "4b", 0.5, 0.5, 0.5], ["Ag", "4c", 0.25, 0.25, 0.25], ["Ga", "4d", 0.75, 0.75, 0.75]], "relaxed_in": "r²SCAN", "starting_structure": "a calculated one from the Alexandria database"}, "ground_state": {"method": "r²SCAN", "program": "dft", "energy_above_hull_meV_per_atom": 35, "magnetic_order": "none"}, "notes_on_the_results": {"notes": ["On their own k-mesh, these sums have 0.72 states per eV and atom at the Fermi level."]}, "run_times": {"this_property": ["r²SCAN single point with band energies, 5 runs (4 atoms, 432 k-points): from 9 s (bands at 35 k-points) to 26 s (bands at 320 k-points) on 4 vCPUs (AMD EPYC), summing to 88 s.", "BoltzTraP2, band interpolation and Boltzmann transport, 3 runs (4 atoms, 3 bands): from 6 s (73 irreducible k-points) to 7 s (172 irreducible k-points) on 4 vCPUs, summing to 20 s.", "Together these used 7.2 vCPU-minutes."]}}